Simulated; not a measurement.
{"material": "amorphous Y₀.₆Be₀.₄O₁.₃ on 4H-SiC", "family": "amorphous insulators on GaN and silicon carbide", "design": {"channel": "4H-SiC", "host": "Y", "guest": "Be", "share": 0.4, "nitrogen": 0}, "what": "one periodic stack of amorphous Y₀.₆Be₀.₄O₁.₃ and 4H-SiC(0001), with two interfaces", "formula": "Be19Y28C120H24O73Si120", "method": "Quenched from the melt with the learned potential PET-MAD, and partly relaxed in r²SCAN with the channel's inner planes held. The barriers use this stack's line-up, HSE06 edges for the channel, and dielectric-dependent PBE0 edges for the vibrating glass. The channel is two mirrored halves, whose backs are capped with hydrogen and face each other across a gap.", "check_against_measurements": {"summary": "Barriers for holes were compared with 18 photoemission values from three groups, mostly of simple oxides on GaN. A change of insulator within one group's values was 0.63 eV off, against 1.03 eV for predicting no change, but among the metal oxides alone it was hardly better than predicting no change. Barriers for electrons failed the same check (1.6 eV off, no better than no change), and oxynitrides, the interface's own dipole and the other properties are unchecked.", "properties": {"barrier for holes": {"bar": "missed, with an error in a change of 0.63 eV, where 0.5 was allowed and predicting no change gives 1.03", "least_change_taken_as_resolved": "0.65 eV"}}, "failed": {"barrier for electrons": "an error in a change of 1.63 eV, against a bar of 0.50 and 1.60 for predicting no change"}}, "known_limit": "Against 12 measured cases on GaN and SiC, ten of this method's conduction edges were within about 0.8 eV, as often high as low. MgO's was about 3 eV too low, and that of an oxide of Al and Ti 1.5 eV too high. So a change in the barrier for electrons between insulators was no better than predicting none.", "caveats": ["By our own rule, a cell is partly crystallised if its cations' strongest Bragg peak is over half a perfect crystal's. Glassy ones have 0.15 to 0.4 of it, and some lie between.", "The hybrid's gaps of these glasses can miss those of real films by about 2 eV either way. Silica's is 9.9 eV against a measured 8.9 (Afanas'ev and Stesmans, 2000), and MgO's barriers on GaN are 2.3 eV for holes and 0.1 for electrons, against a measured 1.2 and 2.8 (Supardan and colleagues, 2019)."], "quench_ps": 13.8, "partly_crystallised": false, "strongest_bragg_peak_of_the_cations": 0.168, "barriers_ev": {"electrons": 0.75, "holes": 2.46}, "r2scan_gap_at_one_k_point_ev": 1.834, "largest_force_left_ev_angstrom": 0.096, "structure_from_learned_potential": {"lattice_angstrom": [[9.228, 5.328, 0.0], [-9.228, 5.328, 0.0], [0.0, 0.0, 45.555]], "sites_fractional": [["Si", 0.0088, 0.5037, 0.6015], ["Si", 0.162, 0.8312, 0.6015], ["Si", 0.0015, 0.001, 0.6046], ["Si", 0.1666, 0.3319, 0.6022], ["Si", 0.3383, 0.6766, 0.602], ["Si", 0.3362, 0.1645, 0.6042], ["Si", 0.5028, 0.5037, 0.6012], ["Si", 0.669, 0.8295, 0.6023], ["Si", 0.5073, 0.0031, 0.6026], ["Si", 0.6692, 0.3362, 0.6016], ["Si", 0.8327, 0.6662, 0.5999], ["Si", 0.8351, 0.169, 0.6042], ["C", 0.1703, 0.6703, 0.5872], ["C", 0.3354, 0.9985, 0.5893], ["C", 0.1689, 0.1652, 0.5895], ["C", 0.3339, 0.5032, 0.5891], ["C", 0.5067, 0.8371, 0.588], ["C", 0.4998, 0.3338, 0.5886], ["C", 0.667, 0.6667, 0.5865], ["C", 0.835, 0.0014, 0.5901], ["C", 0.6705, 0.1695, 0.5884], ["C", 0.8382, 0.5013, 0.5879], ["C", 0.9992, 0.8358, 0.5878], ["C", 0.0006, 0.3322, 0.5883], ["Si", 0.1673, 0.6673, 0.5462], ["Si", 0.3338, 0.9999, 0.5471], ["Si", 0.1669, 0.1659, 0.5472], ["Si", 0.3331, 0.5005, 0.5469], ["Si", 0.5013, 0.8341, 0.5465], ["Si", 0.4994, 0.333, 0.5468], ["Si", 0.6664, 0.6668, 0.5458], ["Si", 0.8338, 0.0005, 0.5473], ["Si", 0.6676, 0.167, 0.5467], ["Si", 0.8342, 0.5, 0.5463], ["Si", 0.9999, 0.8344, 0.5464], ["Si", 0.9995, 0.3325, 0.5467], ["C", 0.1667, 0.5, 0.5326], ["C", 0.3333, 0.8333, 0.5326], ["C", 0.1667, 1.0, 0.5326], ["C", 0.3333, 0.3333, 0.5326], ["C", 0.5, 0.6667, 0.5326], ["C", 0.5, 0.1667, 0.5326], ["C", 0.6667, 0.5, 0.5326], ["C", 0.8333, 0.8333, 0.5326], ["C", 0.6667, 1.0, 0.5326], ["C", 0.8333, 0.3333, 0.5326], ["C", 0.0, 0.6667, 0.5326], ["C", 0.0, 0.1667, 0.5326], ["Si", 0.1667, 0.5, 0.491], ["Si", 0.3333, 0.8333, 0.491], ["Si", 0.1667, 1.0, 0.491], ["Si", 0.3333, 0.3333, 0.491], ["Si", 0.5, 0.6667, 0.491], ["Si", 0.5, 0.1667, 0.491], ["Si", 0.6667, 0.5, 0.491], ["Si", 0.8333, 0.8333, 0.491], ["Si", 0.6667, 1.0, 0.491], ["Si", 0.8333, 0.3333, 0.491], ["Si", 0.0, 0.6667, 0.491], ["Si", 0.0, 0.1667, 0.491], ["C", 0.1667, 0.6667, 0.4772], ["C", 0.3333, 0.0, 0.4772], ["C", 0.1667, 0.1667, 0.4772], ["C", 0.3333, 0.5, 0.4772], ["C", 0.5, 0.8333, 0.4772], ["C", 0.5, 0.3333, 0.4772], ["C", 0.6667, 0.6667, 0.4772], ["C", 0.8333, 0.0, 0.4772], ["C", 0.6667, 0.1667, 0.4772], ["C", 0.8333, 0.5, 0.4772], ["C", 0.0, 0.8333, 0.4772], ["C", 0.0, 0.3333, 0.4772], ["Si", 0.1667, 0.6667, 0.4357], ["Si", 0.3333, 0.0, 0.4357], ["Si", 0.1667, 0.1667, 0.4357], ["Si", 0.3333, 0.5, 0.4357], ["Si", 0.5, 0.8333, 0.4357], ["Si", 0.5, 0.3333, 0.4357], ["Si", 0.6667, 0.6667, 0.4357], ["Si", 0.8333, 0.0, 0.4357], ["Si", 0.6667, 0.1667, 0.4357], ["Si", 0.8333, 0.5, 0.4357], ["Si", 0.0, 0.8333, 0.4357], ["Si", 0.0, 0.3333, 0.4357], ["C", 1.0, 0.5, 0.422], ["C", 0.1667, 0.8333, 0.422], ["C", 0.0, 0.0, 0.422], ["C", 0.1667, 0.3333, 0.422], ["C", 0.3333, 0.6667, 0.422], ["C", 0.3333, 0.1667, 0.422], ["C", 0.5, 0.5, 0.422], ["C", 0.6667, 0.8333, 0.422], ["C", 0.5, 1.0, 0.422], ["C", 0.6667, 0.3333, 0.422], ["C", 0.8333, 0.6667, 0.422], ["C", 0.8333, 0.1667, 0.422], ["Si", 1.0, 0.5, 0.3805], ["Si", 0.1667, 0.8333, 0.3805], ["Si", 0.0, 0.0, 0.3805], ["Si", 0.1667, 0.3333, 0.3805], ["Si", 0.3333, 0.6667, 0.3805], ["Si", 0.3333, 0.1667, 0.3805], ["Si", 0.5, 0.5, 0.3805], ["Si", 0.6667, 0.8333, 0.3805], ["Si", 0.5, 1.0, 0.3805], ["Si", 0.6667, 0.3333, 0.3805], ["Si", 0.8333, 0.6667, 0.3805], ["Si", 0.8333, 0.1667, 0.3805], ["C", 0.1667, 0.6667, 0.3666], ["C", 0.3333, 0.0, 0.3666], ["C", 0.1667, 0.1667, 0.3666], ["C", 0.3333, 0.5, 0.3666], ["C", 0.5, 0.8333, 0.3666], ["C", 0.5, 0.3333, 0.3666], ["C", 0.6667, 0.6667, 0.3666], ["C", 0.8333, 0.0, 0.3666], ["C", 0.6667, 0.1667, 0.3666], ["C", 0.8333, 0.5, 0.3666], ["C", 0.0, 0.8333, 0.3666], ["C", 0.0, 0.3333, 0.3666], ["H", 0.1667, 0.6667, 0.3431], ["H", 0.3333, 0.0, 0.3431], ["H", 0.1667, 0.1667, 0.3431], ["H", 0.3333, 0.5, 0.3431], ["H", 0.5, 0.8333, 0.3431], ["H", 0.5, 0.3333, 0.3431], ["H", 0.6667, 0.6667, 0.3431], ["H", 0.8333, 0.0, 0.3431], ["H", 0.6667, 0.1667, 0.3431], ["H", 0.8333, 0.5, 0.3431], ["H", 0.0, 0.8333, 0.3431], ["H", 0.0, 0.3333, 0.3431], ["Si", 0.9991, 0.5078, 0.002], ["Si", 0.1647, 0.8387, 0.9999], ["Si", 0.9957, 0.9997, 0.0019], ["Si", 0.1616, 0.3326, 0.9982], ["Si", 0.3314, 0.6682, 0.0006], ["Si", 0.3279, 0.1661, 0.9988], ["Si", 0.4979, 0.4994, 0.9987], ["Si", 0.6612, 0.8297, 0.0005], ["Si", 0.5005, 0.0049, 0.9991], ["Si", 0.6697, 0.3388, 0.9995], ["Si", 0.8353, 0.6698, 0.0021], ["Si", 0.8301, 0.1678, 0.0008], ["C", 0.1686, 0.6732, 0.0141], ["C", 0.3327, 0.0025, 0.0129], ["C", 0.1641, 0.169, 0.0137], ["C", 0.3309, 0.4995, 0.0128], ["C", 0.4981, 0.8358, 0.0135], ["C", 0.4977, 0.3333, 0.012], ["C", 0.6642, 0.665, 0.0138], ["C", 0.8279, 0.9984, 0.0139], ["C", 0.6648, 0.1697, 0.0138], ["C", 0.8317, 0.5021, 0.0153], ["C", 0.0002, 0.836, 0.0153], ["C", 0.9989, 0.3369, 0.0133], ["Si", 0.1674, 0.6683, 0.0555], ["Si", 0.3332, 0.0004, 0.0549], ["Si", 0.1667, 0.1677, 0.0551], ["Si", 0.3327, 0.4994, 0.0548], ["Si", 0.4996, 0.8341, 0.0552], ["Si", 0.4994, 0.3333, 0.0546], ["Si", 0.6659, 0.666, 0.0553], ["Si", 0.8321, 0.9994, 0.0554], ["Si", 0.6661, 0.1672, 0.0552], ["Si", 0.8327, 0.4998, 0.056], ["Si", 0.0005, 0.8338, 0.056], ["Si", 0.0002, 0.3339, 0.0551], ["C", 0.1667, 0.5, 0.069], ["C", 0.3333, 0.8333, 0.069], ["C", 0.1667, 1.0, 0.069], ["C", 0.3333, 0.3333, 0.069], ["C", 0.5, 0.6667, 0.069], ["C", 0.5, 0.1667, 0.069], ["C", 0.6667, 0.5, 0.069], ["C", 0.8333, 0.8333, 0.069], ["C", 0.6667, 1.0, 0.069], ["C", 0.8333, 0.3333, 0.069], ["C", 0.0, 0.6667, 0.069], ["C", 0.0, 0.1667, 0.069], ["Si", 0.1667, 0.5, 0.1105], ["Si", 0.3333, 0.8333, 0.1105], ["Si", 0.1667, 1.0, 0.1105], ["Si", 0.3333, 0.3333, 0.1105], ["Si", 0.5, 0.6667, 0.1105], ["Si", 0.5, 0.1667, 0.1105], ["Si", 0.6667, 0.5, 0.1105], ["Si", 0.8333, 0.8333, 0.1105], ["Si", 0.6667, 1.0, 0.1105], ["Si", 0.8333, 0.3333, 0.1105], ["Si", 0.0, 0.6667, 0.1105], ["Si", 0.0, 0.1667, 0.1105], ["C", 0.1667, 0.6667, 0.1244], ["C", 0.3333, 0.0, 0.1244], ["C", 0.1667, 0.1667, 0.1244], ["C", 0.3333, 0.5, 0.1244], ["C", 0.5, 0.8333, 0.1244], ["C", 0.5, 0.3333, 0.1244], ["C", 0.6667, 0.6667, 0.1244], ["C", 0.8333, 0.0, 0.1244], ["C", 0.6667, 0.1667, 0.1244], ["C", 0.8333, 0.5, 0.1244], ["C", 0.0, 0.8333, 0.1244], ["C", 0.0, 0.3333, 0.1244], ["Si", 0.1667, 0.6667, 0.1658], ["Si", 0.3333, 0.0, 0.1658], ["Si", 0.1667, 0.1667, 0.1658], ["Si", 0.3333, 0.5, 0.1658], ["Si", 0.5, 0.8333, 0.1658], ["Si", 0.5, 0.3333, 0.1658], ["Si", 0.6667, 0.6667, 0.1658], ["Si", 0.8333, 0.0, 0.1658], ["Si", 0.6667, 0.1667, 0.1658], ["Si", 0.8333, 0.5, 0.1658], ["Si", 0.0, 0.8333, 0.1658], ["Si", 0.0, 0.3333, 0.1658], ["C", 1.0, 0.5, 0.1795], ["C", 0.1667, 0.8333, 0.1795], ["C", 0.0, 0.0, 0.1795], ["C", 0.1667, 0.3333, 0.1795], ["C", 0.3333, 0.6667, 0.1795], ["C", 0.3333, 0.1667, 0.1795], ["C", 0.5, 0.5, 0.1795], ["C", 0.6667, 0.8333, 0.1795], ["C", 0.5, 1.0, 0.1795], ["C", 0.6667, 0.3333, 0.1795], ["C", 0.8333, 0.6667, 0.1795], ["C", 0.8333, 0.1667, 0.1795], ["Si", 1.0, 0.5, 0.2211], ["Si", 0.1667, 0.8333, 0.2211], ["Si", 0.0, 0.0, 0.2211], ["Si", 0.1667, 0.3333, 0.2211], ["Si", 0.3333, 0.6667, 0.2211], ["Si", 0.3333, 0.1667, 0.2211], ["Si", 0.5, 0.5, 0.2211], ["Si", 0.6667, 0.8333, 0.2211], ["Si", 0.5, 1.0, 0.2211], ["Si", 0.6667, 0.3333, 0.2211], ["Si", 0.8333, 0.6667, 0.2211], ["Si", 0.8333, 0.1667, 0.2211], ["C", 0.1667, 0.6667, 0.2349], ["C", 0.3333, 0.0, 0.2349], ["C", 0.1667, 0.1667, 0.2349], ["C", 0.3333, 0.5, 0.2349], ["C", 0.5, 0.8333, 0.2349], ["C", 0.5, 0.3333, 0.2349], ["C", 0.6667, 0.6667, 0.2349], ["C", 0.8333, 0.0, 0.2349], ["C", 0.6667, 0.1667, 0.2349], ["C", 0.8333, 0.5, 0.2349], ["C", 0.0, 0.8333, 0.2349], ["C", 0.0, 0.3333, 0.2349], ["H", 0.1667, 0.6667, 0.2584], ["H", 0.3333, 0.0, 0.2584], ["H", 0.1667, 0.1667, 0.2584], ["H", 0.3333, 0.5, 0.2584], ["H", 0.5, 0.8333, 0.2584], ["H", 0.5, 0.3333, 0.2584], ["H", 0.6667, 0.6667, 0.2584], ["H", 0.8333, 0.0, 0.2584], ["H", 0.6667, 0.1667, 0.2584], ["H", 0.8333, 0.5, 0.2584], ["H", 0.0, 0.8333, 0.2584], ["H", 0.0, 0.3333, 0.2584], ["Y", 0.8769, 0.9269, 0.7926], ["Be", 0.1429, 0.0072, 0.9512], ["O", 0.1739, 0.9511, 0.6967], ["O", 0.8563, 0.0367, 0.7012], ["O", 0.5223, 0.5224, 0.6375], ["O", 0.1199, 0.6584, 0.8128], ["Y", 0.073, 0.3706, 0.7417], ["O", 0.6334, 0.7978, 0.9646], ["O", 0.4655, 0.0793, 0.822], ["O", 0.7106, 0.9773, 0.9201], ["O", 0.7236, 0.9768, 0.8186], ["O", 0.4656, 0.6671, 0.9176], ["Y", 0.9571, 0.126, 0.9308], ["Y", 0.729, 0.546, 0.9293], ["Y", 0.5397, 0.9458, 0.7902], ["O", 0.8297, 0.5204, 0.8245], ["O", 0.4275, 0.4599, 0.7811], ["O", 0.2255, 0.6958, 0.9007], ["Be", 0.8389, 0.0166, 0.735], ["Be", 0.0127, 0.6445, 0.8394], ["O", 0.7311, 0.743, 0.9134], ["Be", 0.7692, 0.5527, 0.7026], ["O", 0.6712, 0.3414, 0.6373], ["Y", 0.3302, 0.6066, 0.8735], ["O", 0.6512, 0.1102, 0.7599], ["O", 0.493, 0.9144, 0.6994], ["Be", 0.4773, 0.6434, 0.9517], ["Y", 0.2199, 0.9376, 0.8052], ["Be", 0.8121, 0.2002, 0.7662], ["O", 0.9862, 0.5264, 0.8657], ["Y", 0.857, 0.3789, 0.666], ["O", 0.0317, 0.3639, 0.6927], ["Be", 0.4924, 0.2323, 0.8055], ["Y", 0.3298, 0.2804, 0.9195], ["O", 0.7415, 0.6615, 0.7936], ["O", 0.1924, 0.4588, 0.8395], ["O", 0.9141, 0.1385, 0.7612], ["O", 0.0958, 0.0627, 0.8241], ["O", 0.0093, 0.5442, 0.9669], ["Y", 0.5154, 0.2137, 0.8652], ["O", 0.8553, 0.6747, 0.9666], ["O", 0.1401, 0.8223, 0.6373], ["O", 0.5281, 0.0448, 0.8952], ["O", 0.4306, 0.2974, 0.7346], ["Be", 0.0036, 0.6887, 0.9514], ["O", 0.7055, 0.6424, 0.6855], ["O", 0.2124, 0.4008, 0.9], ["O", 0.6038, 0.3566, 0.7835], ["O", 0.4965, 0.5092, 0.9618], ["O", 0.1552, 0.2124, 0.7275], ["Be", 0.4438, 0.3311, 0.7688], ["Be", 0.8377, 0.4253, 0.8485], ["O", 0.7553, 0.8714, 0.7517], ["Be", 0.7092, 0.8464, 0.9345], ["O", 0.16, 0.328, 0.6379], ["O", 0.9669, 0.6422, 0.9181], ["Be", 0.0582, 0.6742, 0.8879], ["Y", 0.9286, 0.6035, 0.773], ["Y", 0.2803, 0.3146, 0.8163], ["O", 0.029, 0.5087, 0.637], ["O", 0.049, 0.8808, 0.7731], ["Y", 0.0827, 0.0021, 0.8709], ["Y", 0.3261, 0.8992, 0.6667], ["O", 0.8314, 0.1703, 0.6413], ["Be", 0.0706, 0.6288, 0.708], ["O", 0.8161, 0.6658, 0.6355], ["Y", 0.1241, 0.4982, 0.9338], ["O", 0.5157, 0.3651, 0.8313], ["Be", 0.344, 0.5403, 0.7694], ["Be", 0.6727, 0.4941, 0.8094], ["O", 0.6848, 0.3533, 0.9638], ["Be", 0.1619, 0.5349, 0.8107], ["Y", 0.2197, 0.0515, 0.7394], ["O", 0.5667, 0.3383, 0.9088], ["O", 0.1877, 0.4581, 0.7853], ["Y", 0.6208, 0.6414, 0.7527], ["O", 0.4483, 0.7198, 0.7722], ["O", 0.7664, 0.2633, 0.8582], ["O", 0.6696, 0.8081, 0.639], ["O", 0.3245, 0.5119, 0.7335], ["O", 0.302, 0.1885, 0.874], ["O", 0.6798, 0.3672, 0.6948], ["O", 0.1462, 0.8443, 0.9631], ["Y", 0.4982, 0.3481, 0.6667], ["O", 0.506, 0.013, 0.9628], ["O", 0.3447, 0.7011, 0.6376], ["Y", 0.0737, 0.1793, 0.6774], ["O", 0.7619, 0.5538, 0.7384], ["O", 0.3013, 0.1474, 0.963], ["O", 0.0708, 0.7902, 0.8603], ["O", 0.9335, 0.6015, 0.692], ["O", 0.1506, 0.3294, 0.9617], ["O", 0.216, 0.6891, 0.6916], ["Y", 0.6978, 0.0089, 0.8647], ["Y", 0.3404, 0.7626, 0.734], ["O", 0.931, 0.093, 0.8784], ["O", 0.8727, 0.3652, 0.7623], ["Y", 0.6739, 0.9689, 0.6695], ["O", 0.8257, 0.1626, 0.9655], ["O", 0.3352, 0.18, 0.7876], ["O", 0.5588, 0.7695, 0.8678], ["O", 0.3464, 0.1607, 0.6403], ["O", 0.9997, 0.9993, 0.6413], ["O", 0.5216, 0.0041, 0.6387], ["Y", 0.2384, 0.5195, 0.667], ["Be", 0.6011, 0.7291, 0.8964], ["O", 0.3389, 0.6642, 0.9639], ["Y", 0.002, 0.3221, 0.87], ["Y", 0.6524, 0.3021, 0.7401], ["Y", 0.9712, 0.805, 0.6689], ["O", 0.3343, 0.925, 0.7653], ["O", 0.096, 0.6182, 0.7412], ["Y", 0.6868, 0.1961, 0.932], ["Y", 0.4271, 0.8622, 0.9255], ["Be", 0.3147, 0.355, 0.72], ["O", 0.1277, 0.0605, 0.9194], ["Be", 0.673, 0.658, 0.6513], ["O", 0.9238, 0.3112, 0.9159], ["O", 0.9972, 0.9962, 0.9662], ["O", 0.3175, 0.3675, 0.6856]]}, "structure_after_r2scan": {"lattice_angstrom": [[9.228, 5.328, 0.0], [-9.228, 5.328, 0.0], [0.0, 0.0, 45.555]], "sites_fractional": [["Si", 0.0076, 0.5019, 0.6011], ["Si", 0.1619, 0.8299, 0.6012], ["Si", 0.0014, 0.9991, 0.6038], ["Si", 0.1656, 0.3297, 0.6018], ["Si", 0.3367, 0.6733, 0.6016], ["Si", 0.336, 0.1647, 0.6038], ["Si", 0.5017, 0.5014, 0.6006], ["Si", 0.6679, 0.827, 0.6019], ["Si", 0.5061, 0.0008, 0.6024], ["Si", 0.67, 0.335, 0.6011], ["Si", 0.8323, 0.6648, 0.5995], ["Si", 0.8338, 0.1664, 0.6034], ["C", 0.1695, 0.6688, 0.587], ["C", 0.3349, 0.9977, 0.5893], ["C", 0.1685, 0.1641, 0.589], ["C", 0.3329, 0.5009, 0.5888], ["C", 0.5053, 0.8347, 0.5879], ["C", 0.5005, 0.3328, 0.5882], ["C", 0.6665, 0.6649, 0.5862], ["C", 0.8342, 0.999, 0.5898], ["C", 0.6692, 0.1674, 0.5882], ["C", 0.838, 0.5004, 0.5875], ["C", 0.9991, 0.8341, 0.5876], ["C", 0.9999, 0.3305, 0.588], ["Si", 0.1672, 0.6671, 0.5461], ["Si", 0.3337, 0.9996, 0.5471], ["Si", 0.1668, 0.1657, 0.5471], ["Si", 0.3329, 0.5001, 0.5468], ["Si", 0.5011, 0.8336, 0.5465], ["Si", 0.4996, 0.3329, 0.5467], ["Si", 0.6663, 0.6665, 0.5456], ["Si", 0.8335, 1.0, 0.5472], ["Si", 0.6673, 0.1666, 0.5467], ["Si", 0.8343, 0.4999, 0.5463], ["Si", 0.9999, 0.834, 0.5463], ["Si", 0.9993, 0.3322, 0.5466], ["C", 0.1667, 0.5, 0.5326], ["C", 0.3333, 0.8333, 0.5326], ["C", 0.1667, 1.0, 0.5326], ["C", 0.3333, 0.3333, 0.5326], ["C", 0.5, 0.6667, 0.5326], ["C", 0.5, 0.1667, 0.5326], ["C", 0.6667, 0.5, 0.5326], ["C", 0.8333, 0.8333, 0.5326], ["C", 0.6667, 1.0, 0.5326], ["C", 0.8333, 0.3333, 0.5326], ["C", 0.0, 0.6667, 0.5326], ["C", 0.0, 0.1667, 0.5326], ["Si", 0.1667, 0.5, 0.491], ["Si", 0.3333, 0.8333, 0.491], ["Si", 0.1667, 1.0, 0.491], ["Si", 0.3333, 0.3333, 0.491], ["Si", 0.5, 0.6667, 0.491], ["Si", 0.5, 0.1667, 0.491], ["Si", 0.6667, 0.5, 0.491], ["Si", 0.8333, 0.8333, 0.491], ["Si", 0.6667, 1.0, 0.491], ["Si", 0.8333, 0.3333, 0.491], ["Si", 0.0, 0.6667, 0.491], ["Si", 0.0, 0.1667, 0.491], ["C", 0.1667, 0.6667, 0.4772], ["C", 0.3333, 0.0, 0.4772], ["C", 0.1667, 0.1667, 0.4772], ["C", 0.3333, 0.5, 0.4772], ["C", 0.5, 0.8333, 0.4772], ["C", 0.5, 0.3333, 0.4772], ["C", 0.6667, 0.6667, 0.4772], ["C", 0.8333, 0.0, 0.4772], ["C", 0.6667, 0.1667, 0.4772], ["C", 0.8333, 0.5, 0.4772], ["C", 0.0, 0.8333, 0.4772], ["C", 0.0, 0.3333, 0.4772], ["Si", 0.1667, 0.6667, 0.4357], ["Si", 0.3333, 0.0, 0.4357], ["Si", 0.1667, 0.1667, 0.4357], ["Si", 0.3333, 0.5, 0.4357], ["Si", 0.5, 0.8333, 0.4357], ["Si", 0.5, 0.3333, 0.4357], ["Si", 0.6667, 0.6667, 0.4357], ["Si", 0.8333, 0.0, 0.4357], ["Si", 0.6667, 0.1667, 0.4357], ["Si", 0.8333, 0.5, 0.4357], ["Si", 0.0, 0.8333, 0.4357], ["Si", 0.0, 0.3333, 0.4357], ["C", 1.0, 0.5, 0.422], ["C", 0.1667, 0.8333, 0.422], ["C", 0.0, 0.0, 0.422], ["C", 0.1667, 0.3333, 0.422], ["C", 0.3333, 0.6667, 0.422], ["C", 0.3333, 0.1667, 0.422], ["C", 0.5, 0.5, 0.422], ["C", 0.6667, 0.8333, 0.422], ["C", 0.5, 1.0, 0.422], ["C", 0.6667, 0.3333, 0.422], ["C", 0.8333, 0.6667, 0.422], ["C", 0.8333, 0.1667, 0.422], ["Si", 1.0, 0.5, 0.3805], ["Si", 0.1667, 0.8333, 0.3805], ["Si", 0.0, 0.0, 0.3805], ["Si", 0.1667, 0.3333, 0.3805], ["Si", 0.3333, 0.6667, 0.3805], ["Si", 0.3333, 0.1667, 0.3805], ["Si", 0.5, 0.5, 0.3805], ["Si", 0.6667, 0.8333, 0.3805], ["Si", 0.5, 1.0, 0.3805], ["Si", 0.6667, 0.3333, 0.3805], ["Si", 0.8333, 0.6667, 0.3805], ["Si", 0.8333, 0.1667, 0.3805], ["C", 0.1667, 0.6667, 0.3666], ["C", 0.3333, 0.0, 0.3666], ["C", 0.1667, 0.1667, 0.3666], ["C", 0.3333, 0.5, 0.3666], ["C", 0.5, 0.8333, 0.3666], ["C", 0.5, 0.3333, 0.3666], ["C", 0.6667, 0.6667, 0.3666], ["C", 0.8333, 0.0, 0.3666], ["C", 0.6667, 0.1667, 0.3666], ["C", 0.8333, 0.5, 0.3666], ["C", 0.0, 0.8333, 0.3666], ["C", 0.0, 0.3333, 0.3666], ["H", 0.1667, 0.6667, 0.3431], ["H", 0.3333, 0.0, 0.3431], ["H", 0.1667, 0.1667, 0.3431], ["H", 0.3333, 0.5, 0.3431], ["H", 0.5, 0.8333, 0.3431], ["H", 0.5, 0.3333, 0.3431], ["H", 0.6667, 0.6667, 0.3431], ["H", 0.8333, 0.0, 0.3431], ["H", 0.6667, 0.1667, 0.3431], ["H", 0.8333, 0.5, 0.3431], ["H", 0.0, 0.8333, 0.3431], ["H", 0.0, 0.3333, 0.3431], ["Si", 0.9978, 0.5059, 0.0012], ["Si", 0.1647, 0.8359, 0.9994], ["Si", 0.9966, 0.9977, 0.0014], ["Si", 0.1622, 0.3304, 0.9982], ["Si", 0.3301, 0.6664, 0.001], ["Si", 0.328, 0.1643, 0.9984], ["Si", 0.4971, 0.499, 0.9981], ["Si", 0.6603, 0.8285, 0.0], ["Si", 0.5005, 0.003, 0.9994], ["Si", 0.6687, 0.3363, 0.9989], ["Si", 0.8346, 0.6683, 0.0016], ["Si", 0.8308, 0.1659, 0.0005], ["C", 0.1668, 0.6707, 0.014], ["C", 0.3323, 0.0007, 0.0127], ["C", 0.1643, 0.167, 0.0136], ["C", 0.3306, 0.498, 0.0127], ["C", 0.4975, 0.8341, 0.0136], ["C", 0.4974, 0.3324, 0.0114], ["C", 0.664, 0.6643, 0.0133], ["C", 0.8286, 0.9967, 0.0134], ["C", 0.6654, 0.1684, 0.0136], ["C", 0.8308, 0.5003, 0.0148], ["C", 0.0003, 0.8342, 0.0148], ["C", 0.999, 0.3357, 0.0129], ["Si", 0.167, 0.668, 0.0555], ["Si", 0.3329, 0.9999, 0.0548], ["Si", 0.1666, 0.1673, 0.055], ["Si", 0.3327, 0.4989, 0.0548], ["Si", 0.4997, 0.8338, 0.0552], ["Si", 0.4993, 0.3332, 0.0543], ["Si", 0.6659, 0.6658, 0.0551], ["Si", 0.832, 0.9988, 0.0552], ["Si", 0.6663, 0.1672, 0.0551], ["Si", 0.8325, 0.4994, 0.0557], ["Si", 0.0005, 0.8335, 0.0557], ["Si", 0.0001, 0.3339, 0.0549], ["C", 0.1667, 0.5, 0.069], ["C", 0.3333, 0.8333, 0.069], ["C", 0.1667, 1.0, 0.069], ["C", 0.3333, 0.3333, 0.069], ["C", 0.5, 0.6667, 0.069], ["C", 0.5, 0.1667, 0.069], ["C", 0.6667, 0.5, 0.069], ["C", 0.8333, 0.8333, 0.069], ["C", 0.6667, 1.0, 0.069], ["C", 0.8333, 0.3333, 0.069], ["C", 0.0, 0.6667, 0.069], ["C", 0.0, 0.1667, 0.069], ["Si", 0.1667, 0.5, 0.1105], ["Si", 0.3333, 0.8333, 0.1105], ["Si", 0.1667, 1.0, 0.1105], ["Si", 0.3333, 0.3333, 0.1105], ["Si", 0.5, 0.6667, 0.1105], ["Si", 0.5, 0.1667, 0.1105], ["Si", 0.6667, 0.5, 0.1105], ["Si", 0.8333, 0.8333, 0.1105], ["Si", 0.6667, 1.0, 0.1105], ["Si", 0.8333, 0.3333, 0.1105], ["Si", 0.0, 0.6667, 0.1105], ["Si", 0.0, 0.1667, 0.1105], ["C", 0.1667, 0.6667, 0.1244], ["C", 0.3333, 0.0, 0.1244], ["C", 0.1667, 0.1667, 0.1244], ["C", 0.3333, 0.5, 0.1244], ["C", 0.5, 0.8333, 0.1244], ["C", 0.5, 0.3333, 0.1244], ["C", 0.6667, 0.6667, 0.1244], ["C", 0.8333, 0.0, 0.1244], ["C", 0.6667, 0.1667, 0.1244], ["C", 0.8333, 0.5, 0.1244], ["C", 0.0, 0.8333, 0.1244], ["C", 0.0, 0.3333, 0.1244], ["Si", 0.1667, 0.6667, 0.1658], ["Si", 0.3333, 0.0, 0.1658], ["Si", 0.1667, 0.1667, 0.1658], ["Si", 0.3333, 0.5, 0.1658], ["Si", 0.5, 0.8333, 0.1658], ["Si", 0.5, 0.3333, 0.1658], ["Si", 0.6667, 0.6667, 0.1658], ["Si", 0.8333, 0.0, 0.1658], ["Si", 0.6667, 0.1667, 0.1658], ["Si", 0.8333, 0.5, 0.1658], ["Si", 0.0, 0.8333, 0.1658], ["Si", 0.0, 0.3333, 0.1658], ["C", 1.0, 0.5, 0.1795], ["C", 0.1667, 0.8333, 0.1795], ["C", 0.0, 0.0, 0.1795], ["C", 0.1667, 0.3333, 0.1795], ["C", 0.3333, 0.6667, 0.1795], ["C", 0.3333, 0.1667, 0.1795], ["C", 0.5, 0.5, 0.1795], ["C", 0.6667, 0.8333, 0.1795], ["C", 0.5, 1.0, 0.1795], ["C", 0.6667, 0.3333, 0.1795], ["C", 0.8333, 0.6667, 0.1795], ["C", 0.8333, 0.1667, 0.1795], ["Si", 1.0, 0.5, 0.2211], ["Si", 0.1667, 0.8333, 0.2211], ["Si", 0.0, 0.0, 0.2211], ["Si", 0.1667, 0.3333, 0.2211], ["Si", 0.3333, 0.6667, 0.2211], ["Si", 0.3333, 0.1667, 0.2211], ["Si", 0.5, 0.5, 0.2211], ["Si", 0.6667, 0.8333, 0.2211], ["Si", 0.5, 1.0, 0.2211], ["Si", 0.6667, 0.3333, 0.2211], ["Si", 0.8333, 0.6667, 0.2211], ["Si", 0.8333, 0.1667, 0.2211], ["C", 0.1667, 0.6667, 0.2349], ["C", 0.3333, 0.0, 0.2349], ["C", 0.1667, 0.1667, 0.2349], ["C", 0.3333, 0.5, 0.2349], ["C", 0.5, 0.8333, 0.2349], ["C", 0.5, 0.3333, 0.2349], ["C", 0.6667, 0.6667, 0.2349], ["C", 0.8333, 0.0, 0.2349], ["C", 0.6667, 0.1667, 0.2349], ["C", 0.8333, 0.5, 0.2349], ["C", 0.0, 0.8333, 0.2349], ["C", 0.0, 0.3333, 0.2349], ["H", 0.1667, 0.6667, 0.2584], ["H", 0.3333, 0.0, 0.2584], ["H", 0.1667, 0.1667, 0.2584], ["H", 0.3333, 0.5, 0.2584], ["H", 0.5, 0.8333, 0.2584], ["H", 0.5, 0.3333, 0.2584], ["H", 0.6667, 0.6667, 0.2584], ["H", 0.8333, 0.0, 0.2584], ["H", 0.6667, 0.1667, 0.2584], ["H", 0.8333, 0.5, 0.2584], ["H", 0.0, 0.8333, 0.2584], ["H", 0.0, 0.3333, 0.2584], ["Y", 0.8739, 0.907, 0.7922], ["Be", 0.1467, 0.0052, 0.9508], ["O", 0.1759, 0.9434, 0.6966], ["O", 0.864, 0.0155, 0.6995], ["O", 0.5189, 0.5181, 0.6369], ["O", 0.1291, 0.6536, 0.8144], ["Y", 0.0739, 0.355, 0.7411], ["O", 0.6293, 0.7978, 0.9641], ["O", 0.4675, 0.0634, 0.8229], ["O", 0.7224, 0.98, 0.9187], ["O", 0.7253, 0.9641, 0.8189], ["O", 0.4526, 0.6788, 0.9178], ["Y", 0.9576, 0.1174, 0.9309], ["Y", 0.7172, 0.539, 0.9298], ["Y", 0.5391, 0.9319, 0.7907], ["O", 0.8349, 0.5045, 0.8235], ["O", 0.4195, 0.4413, 0.7836], ["O", 0.2053, 0.6857, 0.9014], ["Be", 0.8437, 0.9957, 0.7334], ["Be", 0.0113, 0.6301, 0.8392], ["O", 0.7108, 0.7299, 0.9126], ["Be", 0.7682, 0.538, 0.7023], ["O", 0.6769, 0.3418, 0.6368], ["Y", 0.3172, 0.6104, 0.8725], ["O", 0.648, 0.0905, 0.7592], ["O", 0.4941, 0.8987, 0.6989], ["Be", 0.4731, 0.6481, 0.9515], ["Y", 0.2172, 0.9193, 0.8054], ["Be", 0.8101, 0.1806, 0.7641], ["O", 0.9846, 0.5131, 0.8657], ["Y", 0.861, 0.3703, 0.6656], ["O", 0.0367, 0.3523, 0.692], ["Be", 0.4967, 0.2169, 0.8062], ["Y", 0.3281, 0.2782, 0.9189], ["O", 0.7402, 0.6433, 0.7937], ["O", 0.195, 0.4474, 0.8387], ["O", 0.9114, 0.119, 0.759], ["O", 0.0921, 0.0419, 0.8238], ["O", 0.0074, 0.5404, 0.9658], ["Y", 0.5126, 0.1995, 0.8664], ["O", 0.8536, 0.6725, 0.966], ["O", 0.1414, 0.8207, 0.6371], ["O", 0.5143, 0.0295, 0.8973], ["O", 0.4297, 0.2857, 0.7361], ["Be", 0.9962, 0.681, 0.9505], ["O", 0.6911, 0.6139, 0.6845], ["O", 0.2162, 0.4014, 0.8989], ["O", 0.604, 0.3425, 0.7836], ["O", 0.4939, 0.5108, 0.9609], ["O", 0.158, 0.2003, 0.7272], ["Be", 0.4397, 0.3155, 0.7707], ["Be", 0.8354, 0.4109, 0.8488], ["O", 0.7624, 0.849, 0.75], ["Be", 0.6988, 0.8412, 0.9333], ["O", 0.1601, 0.3238, 0.6376], ["O", 0.9511, 0.6377, 0.9172], ["Be", 0.0446, 0.6616, 0.8882], ["Y", 0.9269, 0.5866, 0.7717], ["Y", 0.2895, 0.2923, 0.8218], ["O", 0.0263, 0.5048, 0.6365], ["O", 0.0485, 0.8637, 0.7729], ["Y", 0.0779, 0.9883, 0.8703], ["Y", 0.3261, 0.8832, 0.6664], ["O", 0.8289, 0.1651, 0.6404], ["Be", 0.0701, 0.6206, 0.7075], ["O", 0.8158, 0.6656, 0.6351], ["Y", 0.1242, 0.4866, 0.9345], ["O", 0.5267, 0.3498, 0.8317], ["Be", 0.3415, 0.5252, 0.7706], ["Be", 0.6758, 0.4773, 0.8094], ["O", 0.6811, 0.3459, 0.9629], ["Be", 0.1655, 0.5264, 0.8106], ["Y", 0.2174, 0.038, 0.7397], ["O", 0.5553, 0.3338, 0.9077], ["O", 0.1819, 0.4579, 0.7834], ["Y", 0.6151, 0.6209, 0.7534], ["O", 0.4531, 0.7079, 0.7724], ["O", 0.762, 0.2495, 0.8589], ["O", 0.668, 0.8034, 0.6387], ["O", 0.331, 0.4992, 0.7342], ["O", 0.297, 0.1871, 0.8703], ["O", 0.6817, 0.3506, 0.695], ["O", 0.1512, 0.8396, 0.9617], ["Y", 0.5073, 0.3485, 0.6663], ["O", 0.506, 0.0097, 0.9632], ["O", 0.341, 0.6935, 0.6373], ["Y", 0.0854, 0.1704, 0.6765], ["O", 0.76, 0.5381, 0.738], ["O", 0.3024, 0.1444, 0.9624], ["O", 0.0611, 0.7747, 0.8598], ["O", 0.9337, 0.5953, 0.6913], ["O", 0.1533, 0.3243, 0.9614], ["O", 0.2161, 0.6759, 0.6916], ["Y", 0.6971, 0.998, 0.8647], ["Y", 0.3409, 0.7479, 0.7342], ["O", 0.9337, 0.084, 0.8771], ["O", 0.8696, 0.3459, 0.76], ["Y", 0.6788, 0.9654, 0.6688], ["O", 0.8288, 0.1588, 0.9651], ["O", 0.3373, 0.1651, 0.7894], ["O", 0.5467, 0.758, 0.8664], ["O", 0.3468, 0.1666, 0.6397], ["O", 0.001, 0.9946, 0.6404], ["O", 0.5196, 0.9979, 0.6385], ["Y", 0.2462, 0.5111, 0.667], ["Be", 0.5823, 0.7209, 0.8963], ["O", 0.3328, 0.6618, 0.9643], ["Y", 0.0046, 0.3123, 0.8699], ["Y", 0.6476, 0.2847, 0.7401], ["Y", 0.972, 0.8006, 0.6683], ["O", 0.3342, 0.9103, 0.7656], ["O", 0.0943, 0.6087, 0.7405], ["Y", 0.6857, 0.1817, 0.9327], ["Y", 0.3852, 0.8544, 0.9284], ["Be", 0.3184, 0.343, 0.7206], ["O", 0.1338, 0.0544, 0.9183], ["Be", 0.6697, 0.6494, 0.6508], ["O", 0.9275, 0.3023, 0.9154], ["O", 0.0019, 0.993, 0.9656], ["O", 0.3223, 0.3582, 0.686]]}, "definitions": "The barrier for holes is the channel's valence edge less the insulator's, and that for electrons is the insulator's conduction edge less the channel's. By our own rule, the glass's valence edge passes over one filled level for every 20 anions, which in oxides usually puts it 0.2 to 0.7 eV under the highest, and with nitrogen can put it further. Its conduction edge passes over up to as many empty levels that are spread over fewer than ten atoms.", "run_times": ["r²SCAN and HSE06 on the channel's crystal (8 atoms): 8 s on 16 vCPUs (Intel Xeon).", "melt, quench and vibrations of the glass with PET-MAD, 6 runs (115 atoms): 3,031 to 3,134 s each on 4 vCPUs (AMD EPYC).", "r²SCAN relaxation of the glass in the DFT code, 6 runs (115 atoms): 94 to 575 s each on 16 vCPUs (AMD EPYC, Intel Xeon).", "levels of the glass in the DFT code, once with HSE06 and twice with dielectric-dependent PBE0, 6 runs (115 atoms): 187 to 398 s each on 16 vCPUs (AMD EPYC, Intel Xeon).", "melt and quench of the insulator on the channel with PET-MAD, 10 runs (288 atoms): 1,292 to 1,453 s each on 16 vCPUs (AMD EPYC).", "r²SCAN relaxation of the stack in the DFT code, 10 runs (384 atoms): 133 to 909 s each on 16 vCPUs (AMD EPYC, Intel Xeon)."]}